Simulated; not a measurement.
{"formula": "Sc6MgZn5", "space_group": "Immm", "property": "relaxed structure and formation energy", "method": {"name": "r²SCAN", "program": "dft", "known_error": "On alloys and other crystals with few anions or none in our tests, it missed measured formation enthalpies by 0.05 eV per atom and volumes by 1.5% on average. Its competing phases and elements may have used any of our builds. Put on one zero, their energies agreed within 0.13 meV per atom in nine of ten, but about one magnetic run in fifty ended in another state."}, "notes": ["A learned potential took the relaxation's first steps, and DFT finished it. No distortion of lower symmetry was looked for, except any that an order of spins or orbitals brings, so the crystal may be unstable against one.", "The hull is built from a list of measured and predicted phases of these elements, in the same method. Most of those were relaxed by a learned potential and then loosely by DFT, which in a few left the potential's cell as it was.", "In our tests the cohesive energies of 22 transition metals missed by 0.4 eV per atom on average, and a compound carries its elements' errors in proportion.", "The states at the Fermi level are averaged over about 0.1 eV.", "A label such as Sc1 counts that element's sites, in the structure's order.", "The formation energy is relative to hcp Sc (ferromagnetic in r²SCAN, unlike the real metal; the moments lower that metal by about 40 meV per Sc atom), hcp Mg and hcp Zn.", "Our list of phases has no other structure of this formula, so none was compared."], "values": {"formation_energy_eV_per_atom": -0.335, "energy_above_hull_meV_per_atom": 12, "cohesive_energy_eV_per_atom": 3.1, "band_gap_eV": 0.0, "states_at_fermi_level_per_eV_per_atom": 0.77, "unenhanced_sommerfeld_coefficient_mJ_per_K2_per_mol_of_atoms": 1.81, "density_g_per_cm3": 4.49, "volume_Å3_per_atom": 19.13, "magnetic_order": "none", "dimensions_of_bonding": 3, "is_polar": false, "nearest_neighbours_Å": {"Sc–Zn": 2.86, "Sc–Mg": 2.97}, "neighbours": {"Sc1": "6 Zn (4 at 2.86 and 2 at 2.87 Å), 2 Mg at 2.97 Å and 6 Sc (1 at 3.20, 4 at 3.42 and 1 at 3.55 Å)", "Sc2": "7 Zn at 2.89 to 2.96 Å, 1 Mg at 3.00 Å and 6 Sc at 3.27 to 3.45 Å", "Mg": "8 Sc (4 at 2.97 and 4 at 3.00 Å) and 6 Zn (4 at 3.27 and 2 at 3.37 Å)", "Zn1": "8 Sc (4 at 2.87 and 4 at 2.96 Å), 4 Zn at 3.36 Å and 2 Mg at 3.37 Å", "Zn2": "8 Sc (2 at 2.86, 4 at 2.95 and 2 at 2.96 Å) and 2 Mg at 3.27 Å", "Zn3": "8 Sc (2 at 2.86, 4 at 2.89 and 2 at 2.90 Å) [cube]"}, "lowest_mixture_of_other_formulas": [{"formula": "ScZn", "space_group": "Pm-3m", "share_of_atoms": 0.722, "formation_energy_eV_per_atom": -0.407, "structure_is_from": "the Materials Project"}, {"formula": "Sc2Zn", "space_group": "Pnma", "share_of_atoms": 0.167, "formation_energy_eV_per_atom": -0.295, "structure_is_from": "OQMD"}, {"formula": "ScMg3", "space_group": "P6_3/mmc", "share_of_atoms": 0.111, "formation_energy_eV_per_atom": -0.033, "structure_is_from": "the Materials Project"}], "energy_above_that_mixture_meV_per_atom": 12}, "structure": {"cell": {"a": 4.761, "b": 6.742, "c": 14.308}, "sites": [["Sc", "4g", 0, 0.263, 0], ["Sc", "8l", 0, 0.244, 0.3283], ["Mg", "2b", 0, 0.5, 0.5], ["Zn", "2c", 0.5, 0.5, 0], ["Zn", "4i", 0, 0, 0.1566], ["Zn", "4j", 0.5, 0, 0.3343]], "relaxed_in": "r²SCAN", "before_relaxation": {"source": "a calculated one from the Alexandria database", "space_group": "Immm", "cell": {"a": 4.772, "b": 6.808, "c": 14.341}, "sites": [["Sc", "4g", 0, 0.2629, 0], ["Sc", "8l", 0, 0.2441, 0.3287], ["Mg", "2b", 0, 0.5, 0.5], ["Zn", "2c", 0.5, 0.5, 0], ["Zn", "4i", 0, 0, 0.1574], ["Zn", "4j", 0.5, 0, 0.3336]]}}, "notes_on_the_results": {"notes": ["The relaxed crystal is itself among the listed phases, one from Alexandria.", "No lower state came from starting with parallel or opposed spins."]}, "run_times": {"relaxation_and_ground_state": ["The learned potential PET-MAD, first guess at the structure, which DFT may not use (12 atoms): 10 s on 4 vCPUs (AMD EPYC).", "r²SCAN single point, 11 runs (12 atoms): from 13 s (144 k-points, light settings) to 33 s (144 k-points, spin-polarised, light settings) on 4 vCPUs (AMD EPYC), summing to 4.6 min.", "r²SCAN single point, 5 runs: from 10 s (12 atoms, 432 k-points) to 13 s (24 atoms, 72 k-points, spin-polarised, light settings) on 16 vCPUs (AMD EPYC), summing to 60 s.", "r²SCAN relaxation (12 atoms, 160 k-points, 5 steps): 13 s on 16 vCPUs (AMD EPYC).", "r²SCAN single point with band energies (12 atoms, 192 k-points, bands at 175 k-points): 13 s on 16 vCPUs (AMD EPYC).", "Together these used 42 vCPU-minutes."]}}